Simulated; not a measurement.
{"formula": "Ca2AuN", "space_group": "R3m", "property": "phonon spectrum", "method": {"name": "harmonic phonons by finite displacements in r²SCAN", "program": "Our DFT code for the forces and phonopy 4.13 for the interpolation, with our own scripts for the force constants and sums", "known_error": "In our tests of r²SCAN, 11 of 136 crystals with a measured structure had an imaginary mode, and in 7 crystals whose lowest mode was at 20i to 73i cm⁻¹, VASP's lay within 9 cm⁻¹ of it."}, "notes": ["The force constants are from frozen waves at 8 distinct wavevectors, on a superlattice that is at least 14 Å across.", "The LO–TO splitting is from Born charges and ε∞ found by perturbation theory in our DFT code with r²SCAN.", "The optical frequencies at Γ are without the shift of the longitudinal modes.", "The zone's boundary is listed only where a wave doubles the cell.", "The dispersion's lines are in the reciprocal axes of the conventional cell, and run from Γ up to the wave that doubles the primitive cell. A point with * is interpolated, which is least sure for the lowest branches, and can make a real mode imaginary. At ζ = 0 the longitudinal modes have their shift for that direction. A mode with * that lies below the lowest calculated one may be the interpolation's own error.", "A negative frequency is an imaginary one.", "Wavevectors q are in the reciprocal axes of the conventional cell.", "The values leave out spin–orbit coupling.", "The remaining notes are on the crystal's structure and ground state.", "With spin–orbit coupling a gap in r²SCAN is usually too narrow, so it needn't be nearer the real one than the gap without."], "caution": "Some of these results are doubtful; see the notes after them.", "values": {"has_imaginary_modes": true, "most_imaginary_frequency_cm-1": -9, "most_imaginary_at": "q = (1/4, 1/4, 3/2)", "highest_frequency_cm-1": 498, "optical_frequencies_at_gamma_cm-1": [78, 78, 125, 183, 183, 313, 327, 327, 402], "highest_longitudinal_frequency_at_gamma_cm-1": 493, "frequencies_at_zone_boundary_cm-1": {"q = (1/2, 0, 1/2)": [-6, 32, 66, 168, 176, 186, 194, 264, 302, 311, 328, 472], "q = (0, 1/2, 1)": [5, 33, 66, 170, 183, 184, 195, 268, 282, 322, 328, 472], "q = (0, 0, 3/2)": [41, 41, 63, 63, 68, 127, 184, 184, 305, 326, 326, 498]}, "dispersion_cm-1": {"(ζ, 0, 0)": {"ζ = 0": [0, 0, 0, 78, 81, 125, 183, 183, 313, 327, 398, 402], "ζ = 3/8*": [21, 32, 65, 149, 153, 191, 206, 257, 281, 328, 332, 474], "ζ = 5/8*": [-11, 34, 66, 153, 155, 188, 195, 262, 283, 327, 341, 471], "ζ = 3/4": [15, 36, 64, 122, 129, 169, 188, 236, 274, 327, 385, 456], "ζ = 9/8*": [31, 37, 60, 84, 112, 125, 185, 201, 288, 325, 389, 452], "ζ = 3/2": [5, 33, 66, 170, 183, 184, 195, 268, 282, 322, 328, 472]}, "(ζ, ζ, 0)": {"ζ = 0": [0, 0, 0, 78, 81, 125, 183, 183, 313, 327, 398, 402], "ζ = 1/6*": [29, 35, 60, 127, 143, 188, 202, 234, 272, 333, 363, 462], "ζ = 1/4": [18, 32, 66, 159, 181, 197, 230, 254, 272, 311, 371, 452], "ζ = 1/3*": [12, 30, 65, 181, 190, 194, 249, 260, 263, 298, 413, 416], "ζ = 1/2": [5, 33, 66, 170, 183, 184, 195, 268, 282, 322, 328, 472]}, "(0, 0, ζ)": {"ζ = 0": [0, 0, 0, 78, 78, 130, 183, 183, 313, 327, 327, 493], "ζ = 3/8*": [13, 13, 25, 77, 77, 130, 183, 183, 312, 327, 327, 494], "ζ = 3/4*": [26, 26, 47, 72, 72, 129, 184, 184, 309, 326, 326, 495], "ζ = 9/8*": [36, 36, 62, 66, 66, 128, 184, 184, 306, 326, 326, 497], "ζ = 3/2": [41, 41, 63, 63, 68, 127, 184, 184, 305, 326, 326, 498]}}, "density_of_states": {"bin_width_cm-1": 25, "percent_of_modes": [5, 10, 8, 1, 3, 5, 7, 14, 4, 3, 9, 5, 3, 7, 3, 2, 1, 2, 6, 0], "percent_imaginary": 1.6}, "mean_frequency_cm-1": null, "zero_point_energy_meV_per_atom": null, "vibrational_entropy_J_per_K_mol_atoms": null, "isochoric_heat_capacity_J_per_K_mol_atoms": null}, "structure": {"cell": {"a": 3.621, "c": 21.255}, "sites": [["Ca", "3a", 0, 0, 0], ["Ca", "3a", 0, 0, 0.2167], ["Au", "3a", 0, 0, 0.4414], ["N", "3a", 0, 0, 0.6074]], "relaxed_in": "r²SCAN", "starting_structure": "a calculated one from the Alexandria database"}, "ground_state": {"method": "r²SCAN", "program": "our DFT code", "energy_above_hull_meV_per_atom": 24, "magnetic_order": "none"}, "notes_on_the_results": {"notes": ["There are imaginary modes at 2 of the 8 wavevectors that were calculated. The lowest calculated mode is 9i cm⁻¹ at q = (1/4, 1/4, 3/2). It has 96% of its kinetic energy on Au, and moves the atoms mostly perpendicular to c. Au moves furthest. So the crystal would probably distort at 0 K, unless zero-point motion prevents it. Heat can make such a structure stable, which harmonic phonons can't show.", "The sums over the modes don't count as values, since they need every mode to be real. With every imaginary mode, which is 1.6% of all, taken as a real one of the same size, the sums over the zone give a mean frequency of 205 cm⁻¹, a zero-point energy of 38.2 meV per atom, and at 298 K an entropy of 35.5 and a heat capacity of 22.4 J/(K·mol of atoms).", "The remaining notes are on the crystal's structure and ground state.", "The crystal lies 24 meV per atom above another structure of this formula, a measured one (COD 1510065) in space group Cmcm.", "At its size, the gap in r²SCAN is typically 20 to 40% too narrow, by our tests, and can be under half the real one."]}, "run_times": {"this_property": ["Our DFT code, r²SCAN single point, 9 runs (4 atoms, 800 k-points): 20 to 45 s each on 4 vCPUs (Intel Xeon), summing to 5.8 min.", "Our DFT code, r²SCAN single point, 48 runs: from 9 s (8 atoms, 400 k-points) to 75 s (16 atoms, 200 k-points) on 16 vCPUs, summing to 24 min.", "Our DFT code, r²SCAN DFPT permittivity and Born charges with their ground state (4 atoms, 338 k-points, 1,728-point k-mesh for the density and further k-points of its own for the field's response): 2.7 min on 4 vCPUs (Intel Xeon).", "phonopy, phonon spectrum and thermal properties from given force constants (4 atoms): 3 s on 4 vCPUs (AMD EPYC).", "phonopy, phonon density of states from given force constants (4 atoms): 2 s on 4 vCPUs (AMD EPYC).", "phonopy, phonon dispersion from given force constants (4 atoms): 2 s on 4 vCPUs (AMD EPYC).", "Together these used 7.0 vCPU-hours."]}}